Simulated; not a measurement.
{"formula": "AgCu2TaSe4", "space_group": "P-42m", "property": "effective masses", "method": {"name": "r²SCAN+rVV10 without spin–orbit coupling or phonons, as the bare bands' conductivity masses, averaged over each edge's carriers at 300 K", "program": "The DFT code and BoltzTraP2 26.3.1", "known_error": "In our tests against HSE06 with spin–orbit coupling, r²SCAN's mean masses were 8% off for the electrons of 12 semiconductors and 13% off for the holes of nine, which were mostly too light."}, "notes": ["A carrier's mass is the harmonic mean over directions.", "The distance to the next band is the least at one k-point, among the states within 0.1 eV of the edge.", "Spin–orbit coupling on its heavy atoms can change the masses markedly.", "Spin–orbit coupling splits a degenerate valence top, and can make the holes' density-of-states mass lighter.", "The remaining notes are on the crystal's structure and ground state.", "r²SCAN+rVV10 puts Cu's and Ag's filled d levels too high, so such a compound's gap is typically 0.6 to 1.1 eV too narrow, and can close."], "values": {"electron_mass_mₑ": 1.1, "electron_masses_by_direction_mₑ": {"in the ab plane": 0.93, "along c": 1.6}, "electron_density_of_states_mass_mₑ": 1.1, "effective_density_of_conduction_states_at_300_K_per_cm3": 2.9e+19, "conduction_bottom_at": "Z", "distance_to_the_next_conduction_band_eV": 0.51, "hole_mass_mₑ": 0.79, "hole_masses_by_direction_mₑ": {"in the ab plane": 1.1, "along c": 0.52}, "hole_density_of_states_mass_mₑ": 1.4, "effective_density_of_valence_states_at_300_K_per_cm3": 4.2e+19, "valence_top_at": "A", "distance_to_the_next_valence_band_eV": 0.0}, "structure": {"cell": {"a": 5.651, "c": 6.056}, "sites": [["Ag", "1a", 0, 0, 0], ["Cu", "2f", 0.5, 0, 0.5], ["Ta", "1c", 0, 0, 0.5], ["Se", "4n", 0.2555, 0.2555, 0.2748]], "relaxed_in": "r²SCAN+rVV10", "starting_structure": "a calculated one, made by putting other elements into a structure from the Materials Project or the Crystallography Open Database and relaxing it with the learned potential PET-OMat"}, "ground_state": {"method": "r²SCAN+rVV10", "program": "dft", "energy_above_hull_meV_per_atom": 0, "magnetic_order": "none"}, "notes_on_the_results": {"notes": ["Two bands meet at the valence top."]}, "run_times": {"this_property": ["r²SCAN+rVV10 single point with band energies, 2 runs (8 atoms, 48 k-points): 10 s (bands at 39 k-points) and 12 s (bands at 25 k-points) on 4 vCPUs (AMD EPYC).", "r²SCAN+rVV10 single point with band energies, 4 runs (8 atoms, 48 k-points): from 12 s (bands at 194 k-points) to 17 s (bands at 320 k-points) on 16 vCPUs (AMD EPYC), summing to 62 s.", "BoltzTraP2, band interpolation and Boltzmann transport (8 atoms, 6 bands, 464 irreducible k-points): 14 s on 4 vCPUs (AMD EPYC).", "Together these used 19 vCPU-minutes."]}}